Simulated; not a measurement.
{"material": "amorphous SiO₂/largely crystalline HfO₂ with an oxide layer of 75% Al and 25% Po", "family": "dipole layers between amorphous silica and largely crystalline hafnia", "design": {"dopant": "Po", "codopant": "Al", "share": 75}, "added_cations_1e14_per_cm2": {"Al": 5.44, "Po": 1.81}, "method": "Learned potentials made this structure. NEP89 quenched the two films, and PET-MAD relaxed them, and then, with every mass set to 25 u, melted the middle of the stack at 5000 K, held it at 3200 K for 4.5 ps, cooled it to 1400 K in 9 ps and then to 100 K, and relaxed it. r²SCAN at 500 eV (PAW, Γ point, dipole correction) then relaxed it for up to 12 steps, towards 0.12 eV/Å. Atoms tagged 0 stayed where the potentials put them, and those tagged 2 moved as one body. The undoped stacks' and crystalline oxides' values were calculated beforehand in the DFT code, with the same PAW files. A threshold shift is the vacuum step of a blank, which is the same stack with a layer of HfO₂, less this stack's.", "check_against_measurements": "This method missed its check: for six elements, differences between mean shifts were 0.32 V off, where 0.25 was allowed and predicting no change gives 0.44. That supports a large change's direction, and not its size. The other quantities are unchecked. Measured with Al alone, in other stacks: +40 mV for each 10¹⁴/cm² (Suarez-Segovia et al., IEEE Electron Device Letters), and +0.12 V for 0.56 nm of its oxide (Zheng et al., IEEE Transactions on Electron Devices, 2022). No measured shift was compared for Po.", "limits": "There is no silicon channel, gate metal or fixed charge, and the layer was put at the interface by hand. The potentials have no explicit long-range electrostatics. PET-MAD's energies favour large dipoles more than r²SCAN's do, so it probably exaggerates differences between layers. The slab's free faces can set its gap. The melt's height is fixed by an assumed volume for each oxide, which the added thickness mostly repeats.", "note": "This is one small glass. Its step scatters from glass to glass by 0.6 to 1.2 V, depending on the layer, so only the mean of many is a prediction. A state's shares are as the DFT code divides it among the atoms, and another division would give other shares.", "zero_of_the_shifts": "The blank only adds HfO₂ to HfO₂, which should shift nothing, yet its vacuum step lies 0.26 ± 0.05 V from that of the stack with no layer, for an unknown cause. So the zero of these shifts is unsure by about that much, and those from the blank were mostly more negative than the measured ones.", "threshold_shift_of_all_cells_V": {"mean": -0.368, "standard_error": 0.079, "cells": 126, "mean_from_the_stack_with_no_layer": -0.106}, "r2SCAN": {"vacuum_step_hafnia_less_silica_eV": -0.248, "slab_gap_eV": 2.642, "highest_filled_state_shares": {"O": 0.95, "Si": 0.0, "Hf": 0.04, "Al": 0.01, "Po": 0.0}, "lowest_empty_state_shares": {"O": 0.46, "Si": 0.05, "Hf": 0.0, "Al": 0.01, "Po": 0.48}, "threshold_shift_V": -1.427, "largest_force_left_eV_per_angstrom": 0.097, "dopants": {"Al": {"effective_coordination_number": 3.8, "oxygen_bond_angstrom": 1.758, "share_of_its_oxygens_on_Si": 0.3, "share_of_its_oxygens_on_Hf": 0.65}, "Po": {"effective_coordination_number": 3.32, "oxygen_bond_angstrom": 2.052, "share_of_its_oxygens_on_Si": 0.5, "share_of_its_oxygens_on_Hf": 0.5}}, "Si_O_Si_bridges": 41, "oxygens_on_one_Si": 14, "O_O_bonds": 0}, "structure_from_the_learned_potentials": {"cell_angstrom": [10.5, 10.5, 29.0], "elements": "O O O Si O O O Si Si Si O O O O Si O O O O O O O O O O Si Si O O O Si Si O Si O O Si O O O Si Si Si O Si O O Si O O O O O O O O Si O Si O O Si Si O Si O Si Si O Si O O O Hf O O Hf O O Hf O O O Hf O O Hf Hf Hf O O Hf Hf O O O Hf Hf O O O O O O O Hf O Hf Hf Hf O O O O O O O Hf O O Hf O O Hf O Hf O O O Hf Hf O Hf O O O O O O O O Hf Hf O O O O O O Al Po O Al O O O Al Al O O O Po O Al Al", "tags": "100111011010110110000010100110101110001000001010011100100010110000110111221221111112122221112211212222122111121212221111221121111111212112222121111111111111111111111", "positions_angstrom": [[7.263, 0.268, 15.453], [8.244, 7.063, 5.186], [1.873, 1.411, 7.006], [3.743, 5.486, 10.971], [3.321, 5.927, 12.447], [2.622, 6.225, 10.071], [1.326, 9.439, 7.275], [6.824, 6.426, 10.785], [10.137, 2.778, 9.646], [7.905, 9.722, 8.482], [4.812, 2.363, 12.471], [9.821, 8.393, 6.465], [6.745, 8.034, 11.19], [7.835, 7.909, 15.544], [4.308, 3.884, 6.395], [1.124, 2.901, 10.223], [5.856, 2.701, 10.086], [9.495, 9.501, 8.812], [7.973, 9.884, 5.271], [5.726, 4.216, 5.672], [7.394, 2.097, 5.539], [3.8, 10.243, 7.5], [9.789, 3.465, 12.846], [7.485, 3.846, 7.588], [7.42, 5.995, 9.32], [7.238, 3.66, 5.975], [0.405, 1.994, 6.755], [9.302, 1.874, 10.699], [8.0, 5.976, 11.855], [1.698, 5.361, 7.742], [2.896, 9.638, 11.133], [2.68, 9.256, 8.123], [3.61, 3.896, 10.544], [3.782, 2.459, 13.711], [6.274, 0.38, 11.712], [7.784, 0.582, 7.601], [1.443, 4.853, 6.211], [3.001, 4.612, 5.701], [7.372, 2.739, 12.196], [8.394, 4.509, 5.197], [8.338, 4.94, 8.446], [3.43, 1.327, 7.395], [1.965, 6.646, 8.681], [0.536, 7.417, 8.738], [6.032, 9.501, 10.91], [4.382, 4.26, 7.999], [9.378, 4.231, 9.466], [0.031, 8.687, 7.867], [7.431, 8.528, 7.443], [2.241, 9.538, 9.65], [2.635, 0.642, 11.565], [4.455, 9.202, 10.925], [0.649, 3.451, 6.118], [0.347, 5.81, 5.408], [6.741, 9.864, 9.524], [4.195, 2.248, 6.308], [9.213, 5.822, 5.723], [9.158, 5.789, 7.35], [6.096, 2.011, 11.595], [9.852, 1.128, 5.875], [2.254, 8.469, 12.1], [8.929, 2.236, 12.267], [8.248, 0.815, 6.047], [3.086, 7.684, 8.062], [8.273, 8.459, 6.028], [10.147, 2.132, 8.15], [2.15, 7.001, 12.83], [4.529, 3.248, 9.32], [3.798, 1.894, 8.867], [5.299, 5.502, 17.985], [9.423, 2.464, 15.519], [5.32, 5.824, 10.8], [9.151, 1.054, 21.538], [5.228, 9.891, 22.238], [5.547, 5.941, 16.438], [3.954, 2.748, 23.436], [5.427, 6.211, 21.926], [4.569, 9.771, 19.944], [9.574, 7.91, 21.268], [0.513, 6.242, 18.231], [9.034, 0.938, 13.188], [7.283, 7.592, 17.922], [0.106, 7.586, 16.199], [2.847, 7.774, 23.182], [3.784, 1.101, 14.588], [1.059, 4.424, 21.743], [5.321, 2.678, 21.896], [7.781, 1.011, 23.074], [0.39, 6.42, 21.726], [8.756, 9.893, 17.78], [4.647, 2.474, 19.87], [6.855, 9.444, 16.808], [2.607, 4.427, 23.045], [3.408, 9.728, 23.631], [8.939, 3.764, 21.235], [7.204, 6.893, 20.868], [10.489, 2.622, 22.003], [3.168, 0.856, 19.602], [6.026, 8.159, 22.727], [6.876, 5.999, 23.423], [3.813, 4.331, 21.4], [6.342, 4.397, 21.519], [2.306, 2.705, 16.184], [8.741, 9.532, 23.036], [1.153, 8.369, 22.273], [8.434, 7.833, 19.476], [7.22, 2.521, 19.29], [0.292, 9.705, 17.546], [2.748, 4.239, 19.605], [8.002, 7.633, 22.597], [2.381, 7.111, 17.438], [9.15, 2.681, 23.555], [4.14, 1.28, 17.816], [1.476, 2.757, 23.608], [1.578, 6.182, 23.487], [1.131, 0.765, 22.067], [2.322, 9.751, 18.628], [2.934, 0.722, 16.315], [6.611, 0.39, 18.266], [9.902, 10.03, 15.517], [10.238, 9.861, 21.474], [3.881, 7.801, 21.524], [8.0, 9.56, 20.358], [0.283, 2.926, 16.981], [6.165, 0.068, 23.813], [7.616, 6.048, 16.389], [8.388, 5.118, 14.874], [9.64, 5.856, 19.845], [1.024, 1.083, 17.233], [3.894, 8.375, 18.639], [8.473, 4.175, 19.219], [9.614, 2.602, 18.625], [7.913, 4.325, 22.921], [0.675, 4.445, 15.383], [6.444, 0.95, 21.509], [9.291, 5.157, 17.485], [6.8, 4.92, 18.29], [6.675, 2.764, 23.404], [9.306, 6.057, 22.933], [3.831, 0.952, 21.56], [4.032, 6.039, 23.445], [8.4, 0.742, 19.301], [2.706, 1.147, 23.206], [1.753, 6.054, 19.941], [4.088, 4.366, 17.964], [9.56, 8.26, 13.349], [2.299, 7.073, 14.414], [4.849, 9.037, 17.078], [1.935, 2.465, 19.971], [1.852, 7.797, 15.898], [2.855, 4.616, 15.839], [10.371, 8.059, 18.747], [9.668, 4.005, 14.49], [1.423, 4.374, 17.974], [0.742, 6.276, 12.341], [10.418, 0.024, 19.573], [8.834, 0.828, 14.915], [2.189, 2.317, 11.422], [4.786, 6.548, 19.125], [1.989, 9.502, 16.02], [2.368, 2.862, 13.036], [9.613, 7.295, 11.672], [4.254, 3.759, 14.604], [5.712, 1.827, 18.649], [9.45, 8.391, 15.084]]}, "structure_after_r2SCAN": {"cell_angstrom": [10.5, 10.5, 29.0], "elements": "O O O Si O O O Si Si Si O O O O Si O O O O O O O O O O Si Si O O O Si Si O Si O O Si O O O Si Si Si O Si O O Si O O O O O O O O Si O Si O O Si Si O Si O Si Si O Si O O O Hf O O Hf O O Hf O O O Hf O O Hf Hf Hf O O Hf Hf O O O Hf Hf O O O O O O O Hf O Hf Hf Hf O O O O O O O Hf O O Hf O O Hf O Hf O O O Hf Hf O Hf O O O O O O O O Hf Hf O O O O O O Al Po O Al O O O Al Al O O O Po O Al Al", "tags": "100111011010110110000010100110101110001000001010011100100010110000110111221221111112122221112211212222122111121212221111221121111111212112222121111111111111111111111", "positions_angstrom": [[7.124, 0.511, 15.458], [8.244, 7.063, 5.186], [1.873, 1.411, 7.006], [3.738, 5.546, 11.016], [3.286, 6.052, 12.466], [2.616, 6.239, 10.075], [1.326, 9.439, 7.275], [6.838, 6.474, 10.795], [10.166, 2.808, 9.644], [7.905, 9.722, 8.482], [4.839, 2.488, 12.568], [9.821, 8.393, 6.465], [6.749, 8.092, 11.183], [7.707, 8.163, 15.59], [4.308, 3.884, 6.395], [1.17, 2.958, 10.165], [5.819, 2.724, 10.109], [9.495, 9.501, 8.812], [7.973, 9.884, 5.271], [5.726, 4.216, 5.672], [7.394, 2.097, 5.539], [3.8, 10.243, 7.5], [9.713, 3.659, 12.91], [7.485, 3.846, 7.588], [7.416, 5.995, 9.328], [7.238, 3.66, 5.975], [0.405, 1.994, 6.755], [9.377, 1.962, 10.772], [8.05, 6.072, 11.84], [1.698, 5.361, 7.742], [2.908, 9.723, 11.12], [2.68, 9.256, 8.123], [3.614, 3.948, 10.564], [3.744, 2.656, 13.766], [6.258, 0.456, 11.727], [7.784, 0.582, 7.601], [1.443, 4.853, 6.211], [3.001, 4.612, 5.701], [7.37, 2.863, 12.138], [8.394, 4.509, 5.197], [8.338, 4.94, 8.446], [3.43, 1.327, 7.395], [1.965, 6.646, 8.681], [0.536, 7.417, 8.738], [6.037, 9.571, 10.925], [4.382, 4.26, 7.999], [9.391, 4.246, 9.448], [0.031, 8.687, 7.867], [7.431, 8.528, 7.443], [2.242, 9.564, 9.644], [2.678, 0.742, 11.509], [4.463, 9.274, 10.902], [0.649, 3.451, 6.118], [0.347, 5.81, 5.408], [6.77, 9.91, 9.544], [4.195, 2.248, 6.308], [9.213, 5.822, 5.723], [9.158, 5.789, 7.35], [6.076, 2.093, 11.644], [9.852, 1.128, 5.875], [2.253, 8.587, 12.105], [8.926, 2.395, 12.312], [8.248, 0.815, 6.047], [3.086, 7.684, 8.062], [8.273, 8.459, 6.028], [10.147, 2.132, 8.15], [2.129, 7.141, 12.876], [4.505, 3.263, 9.334], [3.798, 1.894, 8.867], [5.125, 5.773, 18.001], [9.296, 2.681, 15.577], [5.32, 5.886, 10.837], [8.905, 1.343, 21.601], [4.982, 10.179, 22.302], [5.385, 6.225, 16.461], [3.708, 3.037, 23.499], [5.181, 6.5, 21.989], [4.376, 10.063, 19.998], [9.334, 8.196, 21.328], [0.341, 6.498, 18.29], [8.982, 1.115, 13.255], [7.103, 7.895, 17.953], [-0.013, 7.782, 16.203], [2.601, 8.062, 23.246], [3.703, 1.308, 14.658], [0.813, 4.713, 21.806], [5.075, 2.966, 21.959], [7.535, 1.3, 23.137], [0.144, 6.709, 21.789], [8.594, 10.242, 17.795], [4.408, 2.774, 19.913], [6.697, 9.732, 16.861], [2.361, 4.716, 23.108], [3.162, 10.017, 23.694], [8.697, 4.047, 21.285], [6.959, 7.183, 20.925], [10.243, 2.911, 22.066], [2.927, 1.108, 19.675], [5.78, 8.448, 22.791], [6.63, 6.287, 23.486], [3.567, 4.62, 21.463], [6.096, 4.685, 21.582], [2.179, 2.916, 16.205], [8.495, 9.821, 23.099], [0.907, 8.657, 22.336], [8.216, 8.07, 19.55], [7.002, 2.802, 19.35], [0.124, 9.971, 17.632], [2.596, 4.494, 19.64], [7.756, 7.921, 22.66], [2.241, 7.327, 17.465], [8.904, 2.97, 23.619], [3.936, 1.53, 17.901], [1.23, 3.046, 23.671], [1.332, 6.471, 23.55], [0.885, 1.054, 22.131], [2.126, 9.963, 18.715], [2.808, 0.938, 16.367], [6.42, 0.674, 18.299], [9.781, 10.252, 15.572], [9.992, 10.15, 21.538], [3.635, 8.09, 21.588], [7.818, 9.841, 20.383], [0.16, 3.155, 17.046], [5.919, 0.357, 23.877], [7.469, 6.311, 16.427], [8.241, 5.341, 14.925], [9.422, 6.138, 19.903], [0.902, 1.326, 17.329], [3.716, 8.638, 18.716], [8.278, 4.441, 19.273], [9.428, 2.882, 18.664], [7.667, 4.613, 22.984], [0.541, 4.656, 15.425], [6.198, 1.238, 21.572], [9.114, 5.438, 17.54], [6.627, 5.215, 18.328], [6.429, 3.052, 23.467], [9.06, 6.346, 22.996], [3.585, 1.24, 21.623], [3.786, 6.328, 23.508], [8.205, 1.033, 19.344], [2.46, 1.436, 23.27], [1.554, 6.294, 19.976], [3.931, 4.618, 17.949], [9.449, 8.416, 13.399], [2.244, 7.273, 14.457], [4.666, 9.324, 17.154], [1.731, 2.757, 20.002], [1.729, 8.027, 15.936], [2.707, 4.815, 15.902], [10.151, 8.308, 18.763], [9.529, 4.223, 14.556], [1.283, 4.636, 17.974], [0.7, 6.449, 12.391], [10.231, 0.294, 19.638], [8.718, 1.048, 14.98], [2.217, 2.413, 11.403], [4.585, 6.783, 19.162], [1.849, 9.73, 16.069], [2.358, 2.997, 12.992], [9.586, 7.458, 11.753], [4.121, 3.979, 14.648], [5.493, 2.077, 18.735], [9.327, 8.62, 15.147]]}, "run_times": ["melt and quench of 2 cells with the learned potential PET-MAD, 64 runs (165 atoms): 3,810 to 7,407 s each on 4 vCPUs (AMD EPYC).", "r²SCAN relaxation, 127 runs (165 atoms): 298 to 1,766 s each on 16 vCPUs (AMD EPYC, Intel Xeon).", "HSE06 single point, 4 runs (165 atoms): 636 to 881 s each on 16 vCPUs (AMD EPYC, Intel Xeon)."]}